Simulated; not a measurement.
{"property": "XPS core-level shifts at a defect", "host": "zinc-blende GaAs", "formula": "GaAs", "space_group": "F-43m", "defect": "Be on a site of Ga next to an interstitial Li", "symbol": "Be_Ga–Li_i(0)", "charge": 0, "series": ["Core-level shifts of Li in zinc-blende GaAs", "Core-level shifts of Be in zinc-blende GaAs", "Core-level shifts of the host's atoms around a guest on a site of Ga next to an interstitial Li in zinc-blende GaAs"], "method": "Every value is calculated by DFT, and not measured, in the plane-wave PAW program VASP 6.6.1. The cell has 216 sites, on a lattice from r²SCAN in our DFT code, with one mean-value k-point, a cutoff of 410 eV, a finer grid for the density than usual and the PAW files As_GW, Be_GW, Ga_GW and Li_GW. The start is the lowest state of this charge in an earlier search of many sites, shapes and spins, in r²SCAN and HSE06. Its relaxation is in the meta-GGA r²SCAN, as a closed shell. That state's bonds, charges and core levels are used to choose at most three atoms, within 5.5 Å of the defect. On that structure, r²SCAN, the screened hybrid HSE06 and the GGA PBEsol give each one's binding energy as the difference of two total energies (ΔSCF), without and with a whole core hole. Its electron leaves the cell, the valence electrons relax, and the atoms and the other core electrons are held. The hole has no spin, and there is no spin–orbit coupling. Such an energy holds a constant of the PAW file, so only its shift is given, from a reference in the same supercell. Our own code aligns each cell with the perfect one by its far atoms' core levels, and takes out the potential of a charged defect's images, as Kumagai and Oba's point charges (Phys. Rev. B 89, 195205) in the crystal's calculated static permittivity. Bader charges are from critic2, with the smooth valence density summed in the whole density's basins, so they can differ from all-electron ones. The warm-ups start from neutral atoms' density, which in a charged cell draws a harmless warning from VASP's mixer (BRMIX).", "definitions": "A positive shift is to a higher binding energy. It's that between two peaks of one sample, with one Fermi level, in the limit of few defects. A defect that moves the Fermi level also moves all the peaks together, which isn't counted. A charged defect's own potential is counted, with no screening by free carriers or by a nearby defect of the other sign. The initial-state part is from the Kohn–Sham core level in the ground state, and the screening part is the rest, which is negative where the electrons screen the hole better than at the reference. The final state is the one that an SCF with a closed shell reached, and there are no satellites, widths or intensities. Few atoms lie beside a dilute defect, so a shift doesn't show that its peak could be seen. A small v is a vacancy.", "lab_check": "This method missed its lab check, whose mark was a mean miss of 25%. On 36 shifts of a host's atom with one or two known bonds changed, r²SCAN's mean miss was 0.63 eV, or 56% of the measured shifts' mean size (59% in HSE06 and 52% in PBEsol). Of the 34 that were measured at 0.3 eV or more, it gave 33 the right sign and 1 almost no shift, but it gave the smaller shift of Si–H in silicon the wrong sign. All are lines of O, C, Si, Ge or As, so no metal's line was checked, and none was measured at a lone defect in a bulk crystal. They are of the same bond at a surface, at an interface or in a film, where its strain, screening and charge differ. Our shift was too large in 13 of the 14 where our defect was charged (mostly O–H), and too small in 15 of the 22 where it was neutral. On 6 shifts between two forms of a guest, mostly in heavily doped or implanted samples, r²SCAN's mean miss was 2.55 eV (89%), with every sign right. Most of that miss is from two shifts in SiO₂ between forms of opposite charge, which it made about 2.5 times too large.", "known_error": "In our tests in r²SCAN, a cell about twice as large moved 35 shifts at 16 charged defects by a mean 0.02 eV (1.5% of their mean size) and at most 0.08, and 12 shifts at 6 neutral ones by a mean 0.04 eV (6%) and at most 0.15, at a deep defect in silicon. A cutoff of 600 eV with harder PAW files for the light elements moved 20 shifts by a mean 0.01 eV (0.7%). Like atoms' core levels in the perfect cells differ by up to 0.04 eV, and mostly by under 0.01, so a shift of under 0.1 eV means little. Searching 61 defects again, with three times the random moves, found a lower state at 7 of their 183 stable charges (4%).", "notes": ["With one k-point, atoms that should be alike beside a deep defect in silicon can differ in their places and shifts, and the most shifted of them is the one given. This host's narrow gap probably gives it the same error.", "For Be 1s, r²SCAN's initial-state shifts are rough, and so are its screening parts. The whole shifts aren't affected.", "This PAW file for As freezes the shallow 3d shell that holds the hole, which can put its shifts off, above all beside O or F. "], "lines": [{"line": "Li 1s", "atom": "Li1", "which": "the defect's own Li", "neighbours_in_r²SCAN": "1 Be at 2.41 Å, 3 Ga at 2.60 Å and 6 As at 2.68 to 2.89 Å", "Bader_charge_in_r²SCAN_e": 0.85, "against": "the line of Li_Ga(-2) in the same crystal", "note": "With the hole in the reference the far atoms feel only part of the charge that they do of a hole in the perfect crystal (70% in PBEsol). So some charge may have fallen towards that hole, or another final state may lie close by, and this shift is less sure.", "shift_eV": {"r²SCAN": 3.0, "HSE06": 3.07, "PBEsol": 2.69}, "agreement_between_methods": "The three methods agree on the sign. They span 0.38 eV, or 13% of their mean size.", "parts_in_r²SCAN_eV": {"initial_state": 2.8, "screening": 0.2}, "alignment_and_images_included_in_r²SCAN_eV": 0.36, "reference_sites_in_r²SCAN": [{"neighbours": "4 As at 2.42 Å", "Bader_charge_e": 0.81}]}, {"line": "Be 1s", "atom": "Be2", "which": "the defect's own Be", "neighbours_in_r²SCAN": "4 As at 2.24 to 2.35 Å and 1 Li at 2.41 Å", "Bader_charge_in_r²SCAN_e": 1.52, "against": "the line of Be_Ga(-1) in the same crystal", "note": "With the hole in the reference the far atoms feel only part of the charge that they do of a hole in the perfect crystal (69% in PBEsol). So some charge may have fallen towards that hole, or another final state may lie close by, and this shift is less sure.", "shift_eV": {"r²SCAN": 0.45, "HSE06": 0.46, "PBEsol": 0.42}, "agreement_between_methods": "The three methods agree on the sign. They span 0.04 eV, or 9% of their mean size.", "alignment_and_images_included_in_r²SCAN_eV": 0.18, "reference_sites_in_r²SCAN": [{"neighbours": "4 As at 2.29 to 2.30 Å", "Bader_charge_e": 1.54}]}, {"line": "As 3d", "atom": "As5", "which": "the As whose bonds the defect changes most, or one of several such, which is on or near a site of its own, 2.3 Å from the nearest part of the defect", "neighbours_in_r²SCAN": "1 Be at 2.35 Å, 3 Ga at 2.46 to 2.49 Å and 1 Li at 2.68 Å", "Bader_charge_in_r²SCAN_e": -0.99, "against": "the line of As in the perfect crystal", "shift_eV": {"r²SCAN": -0.09, "HSE06": -0.09, "PBEsol": -0.08}, "agreement_between_methods": "The three methods agree that it's within 0.1 eV of zero. They span 0.01 eV.", "parts_in_r²SCAN_eV": {"initial_state": -0.12}, "alignment_and_images_included_in_r²SCAN_eV": -0.02, "reference_sites_in_r²SCAN": [{"neighbours": "4 Ga at 2.45 Å", "Bader_charge_e": -0.67}]}], "structure_in_r²SCAN": {"shape": "One Li lies between the sites, with 1 Be at 2.41 Å, 3 Ga at 2.60 Å and 6 As at 2.68 to 2.89 Å. One Be lies on a 4-fold site of Ga, with 4 As at 2.24 to 2.35 Å and 1 Li at 2.41 Å. Those two atoms are 2.41 Å apart.", "largest_force_eV_per_Å": 0.02, "triplet_above_the_closed_shell_at_this_structure_and_k_point_eV": 1.54, "nearest_and_most_shifted_atoms": {"columns": "atom, x, y and z (Å from the defect's middle), Bader charge (e), and initial-state shift (eV; As 3d, Be 1s, Ga 2p and Li 1s) from its own site in the perfect crystal, or for one of the defect's own atoms from its reference. The initial-state shifts of Ga are rough here, with the d shell frozen, which has moved them by up to 0.6 eV, or more than their size", "rows": ["Li1 -0.697 -0.693 -0.697 +0.85 +2.80", "Be2 0.697 0.694 0.697 +1.52 +0.42", "As3 1.985 1.993 1.986 -0.96 -0.27", "As4 1.984 -0.690 -0.696 -0.99 -0.12", "As5 -0.696 -0.690 1.984 -0.99 -0.12", "As6 -0.691 1.988 -0.691 -0.99 -0.12", "Ga7 -2.225 -2.220 0.751 +0.58 +0.16", "Ga8 0.751 -2.220 -2.225 +0.58 +0.16", "Ga9 -2.224 0.758 -2.224 +0.58 +0.15", "As10 -0.771 -3.583 -0.771 -0.73 +0.10", "As11 -3.588 -0.766 -0.772 -0.73 +0.10", "As12 -0.772 -0.766 -3.588 -0.73 +0.10", "Ga13 3.441 0.668 3.441 +0.67 -0.07", "Ga14 0.661 3.447 3.442 +0.67 -0.07", "Ga15 3.442 3.447 0.662 +0.67 -0.07", "Ga16 3.442 -2.161 0.630 +0.67 -0.01", "As17 -3.641 -3.636 2.097 -0.65 +0.10"]}, "references": {"Be_Ga(-1)": "One Be lies on a 4-fold site of Ga, with 4 As at 2.29 to 2.30 Å.", "Li_Ga(-2)": "One Li lies on a 4-fold site of Ga, with 4 As at 2.42 Å."}, "primitive_cell_Å": ["2.8340 -2.8341 0.0000", "-2.8340 0.0000 -2.8340", "2.8340 2.8341 0.0000"], "supercell_matrix": [[3, 6, 3], [3, 0, 3], [3, 0, -3]], "nearest_image_Å": 17}, "run_times": ["r²SCAN relaxation in VASP, with core levels and a triplet's single point, 3 runs (216 to 217 atoms): 972 to 1,471 s each on 16 vCPUs (AMD EPYC).", "r²SCAN relaxation of the perfect cell in VASP, with core levels (216 atoms): 655 s on 16 vCPUs (AMD EPYC).", "r²SCAN single point in VASP, and its Bader charges in critic2, 4 runs (216 to 217 atoms): 976 to 1,088 s each on 16 vCPUs (AMD EPYC, Intel Xeon).", "r²SCAN single points without a core hole and with each, in VASP, from a semilocal warm-up, 4 runs (216 to 217 atoms): 1,392 to 2,151 s each on 16 vCPUs (AMD EPYC).", "HSE06 single point without a core hole, in VASP, from a semilocal warm-up, 4 runs (216 to 217 atoms): 1,531 to 2,787 s each on 16 vCPUs (AMD EPYC, Intel Xeon).", "HSE06 single point with a core hole, in VASP, from a semilocal warm-up, 6 runs (216 to 217 atoms): 1,649 to 2,514 s each on 16 vCPUs (AMD EPYC, Intel Xeon).", "PBEsol single points without a core hole and with each, in VASP, from a semilocal warm-up, 4 runs (216 to 217 atoms): 564 to 707 s each on 16 vCPUs (AMD EPYC, Intel Xeon).", "PBEsol single point without a core hole, in VASP, from a semilocal warm-up (216 atoms): 140 s on 16 vCPUs (Intel Xeon)."]}